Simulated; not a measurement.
{"formula": "FeCo7", "space_group": "Fmmm", "property": "pair of antisites", "of": {"defect": "Co and Fe on each other's sites", "charge": 0}, "method": {"name": "r²SCAN supercell, relaxed in a fixed cell", "program": "dft", "known_error": "It wasn't checked against measurement; in our tests larger cells changed it by up to 0.52 eV, and may change it by more where the two atoms aren't neighbours or leave their sites."}, "notes": ["Two nearby atoms of unlike elements, from among Co and Fe, were exchanged in a ferromagnetic supercell of 96 atoms that repeats every 10.0 Å, and all atoms were relaxed in the fixed cell.", "An element's sites are numbered in the order in which the structure lists them.", "The remaining notes are on the crystal's structure and ground state.", "r²SCAN puts the magnetic metals Cr, Fe and Co too low in energy beside many of their compounds, so one that has been made can seem unstable, most of all where that element is among its competing phases.", "r²SCAN can give a metal moments that are too large, or that the real one lacks, and can choose the wrong order."], "caution": "Some of these results are doubtful; see the notes after them.", "structure": {"cell": {"a": 4.98, "b": 7.047, "c": 9.985}, "sites": [["Fe", "4a", 0, 0, 0], ["Co", "4b", 0, 0, 0.5], ["Co", "8i", 0, 0, 0.2525], ["Co", "16j", 0.25, 0.25, 0.1266]], "relaxed_in": "r²SCAN", "starting_structure": "a calculated one from the Alexandria database"}, "values": {"energy_to_exchange_two_nearby_atoms_eV": -0.03}, "ground_state": {"method": "r²SCAN", "program": "dft", "energy_above_hull_meV_per_atom": 48, "magnetic_order": "ferromagnetic"}, "notes_on_the_results": {"notes": ["Those differ slightly, which adds to the error of any difference between the runs, and can by itself fail a check.", "The cheapest pair is Co1–Fe (2.49 Å), whose exchange takes −0.03 eV. Since that is below zero, the crystal is lower with some atoms exchanged than in this order.", "The mean distance to the atoms that were nearest to each site goes from 2.49 to 2.51 Å with Fe on Co1's site (11 Co and 1 Fe) and from 2.50 to 2.49 Å with Co on Fe's site (1 Fe and 11 Co).", "The exchanged atoms' moments: Fe +2.9 μB, against +2.9 on its own site; Co +1.9 μB, against +1.9 on its own site. Each is counted in a sphere whose size follows the atom's shortest bond, so part of a change can come from that. It changes the crystal's net moment by +0.13 μB.", "A learned potential (PET-OMat) gave DFT its first guesses, and found no other low minimum by pushing the atoms around this pair, leaving aside any in which it goes back. Also relaxed: Co2–Fe (2.52 Å), 0.01 eV higher; Co3–Fe (2.50 Å), 0.04 eV higher."]}, "run_times": {"this_property": ["The learned potential PET-OMat, relaxations of a supercell with an antisite pair (96 atoms, 3 defect positions): 25 s on 16 vCPUs (AMD EPYC).", "r²SCAN relaxation in a fixed cell, 4 runs (96 atoms, 3×3×3 k-mesh, spin-polarised): from 2.6 min (3 steps) to 7.1 min (4 steps) on 16 vCPUs (AMD EPYC), summing to 16 min.", "r²SCAN single point, 2 runs (96 atoms, 3×3×3 k-mesh, spin-polarised): 29 to 47 min each on 16 vCPUs.", "r²SCAN single point, 7 runs (spin-polarised): from 13 s (8 atoms, 1,728 k-points) to 28 min (96 atoms, 144 k-points) on 16 vCPUs, summing to 86 min.", "r²SCAN single point (8 atoms, 324 k-points, spin-polarised): 23 s on 4 vCPUs (Intel Xeon).", "r²SCAN single point (96 atoms, 144 k-points, spin-polarised): 28 min on 32 vCPUs (Intel Xeon).", "Together these used 62 vCPU-hours.", "Its runs, timed or not, include those on the perfect crystal."]}}